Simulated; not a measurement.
{"formula": "CsAuCl3", "space_group": "I4/mmm", "property": "effective masses", "method": {"name": "r²SCAN+rVV10 without spin–orbit coupling or phonons, as the bare bands' conductivity masses, averaged over each edge's carriers at 300 K", "program": "The DFT code and BoltzTraP2 26.3.1", "known_error": "We have no test on the edges of a gap that may lie between d levels, whose masses depend strongly on the functional."}, "notes": ["A carrier's mass is the harmonic mean over directions.", "The distance to the next band is the least at one k-point, among the states within 0.1 eV of the edge.", "Spin–orbit coupling on its heavy atoms can change the masses markedly.", "Values are capped at 50 mₑ. A heavier mass is only rough, and the interpolation's noise can make it far too light.", "Coordinates of k are in the reciprocal axes of the conventional cell."], "caution": "Some of these results are doubtful; see the notes after them.", "values": {"electron_mass_mₑ": 0.22, "electron_masses_by_direction_mₑ": {"in the ab plane": 0.15, "along c": "over 50"}, "electron_density_of_states_mass_mₑ": 1.7, "effective_density_of_conduction_states_at_300_K_per_cm3": 5.7e+19, "conduction_bottom_at": "near k = (0.5, 0, 0)", "distance_to_the_next_conduction_band_eV": 3.04, "hole_mass_mₑ": 0.24, "hole_masses_by_direction_mₑ": {"in the ab plane": 0.17, "along c": 1.0}, "hole_density_of_states_mass_mₑ": 0.9, "effective_density_of_valence_states_at_300_K_per_cm3": 2.1e+19, "valence_top_at": "near k = (0.4, 0, 0)", "distance_to_the_next_valence_band_eV": 0.98}, "structure": {"cell": {"a": 7.342, "c": 10.799}, "sites": [["Cs", "4d", 0, 0.5, 0.25], ["Au", "2a", 0, 0, 0], ["Au", "2b", 0, 0, 0.5], ["Cl", "4e", 0, 0, 0.2143], ["Cl", "8h", 0.2744, 0.2744, 0]], "relaxed_in": "r²SCAN+rVV10", "starting_structure": "a measured one from the Crystallography Open Database"}, "ground_state": {"method": "r²SCAN+rVV10", "program": "dft", "energy_above_hull_meV_per_atom": 0, "magnetic_order": "none"}, "notes_on_the_results": {"notes": ["Electrons, whose edge lies at a point near k = (0.5, 0, 0): 0.15 mₑ in the ab plane and 500 along c, with a harmonic mean of 0.22. Their density-of-states mass, with all bands and valleys, is 1.73 mₑ. At the edge's own wavevector, the next band lies 3.43 eV higher. Among the states within 0.1 eV of the edge, that vertical distance falls to about 3.04 eV.", "The gap of these bands, 0.55 eV, is well under HSE06's with spin–orbit coupling, 0.96, so a light band's mass is probably too light.", "The remaining notes are on the crystal's structure and ground state.", "In our tests on compounds of Rh, Ir, Pd, Pt or Au with oxygen or a halogen, so narrow a gap in r²SCAN+rVV10 was typically 45 to 65% narrower than HSE06's, which may itself be too wide."]}, "run_times": {"this_property": ["r²SCAN+rVV10 single point with band energies, 2 runs (10 atoms, 75 k-points): 10 s (bands at 2 k-points) and 17 s (bands at 27 k-points) on 4 vCPUs (AMD EPYC).", "r²SCAN+rVV10 single point with band energies, 5 runs (10 atoms, 75 k-points): from 12 s (bands at 135 k-points) to 16 s (bands at 320 k-points) on 16 vCPUs (AMD EPYC), summing to 73 s.", "BoltzTraP2, band interpolation and Boltzmann transport (10 atoms, 2 bands, 651 irreducible k-points): 16 s on 4 vCPUs (Intel Xeon).", "Together these used 22 vCPU-minutes."]}}